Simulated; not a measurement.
{"formula": "NaInW2O8", "space_group": "P2/c", "property": "elastic stiffness", "method": {"name": "r²SCAN, from the stresses under strains of about 1% with the atoms relaxed, at 0 K", "program": "dft", "known_error": "In our tests of r²SCAN on semiconductors and insulators without moments, the bulk modulus was typically 6% from the measured one (167 crystals), and the shear modulus 4%, mostly too high (57)."}, "notes": ["The constants are the independent ones, in Voigt's notation, with x along a and y in the plane of a and b.", "The first three moduli are a polycrystal's, as Hill's means of Reuss's and Voigt's bounds, and they give the sound speeds and the Debye temperature. The hydrostatic bulk modulus is a single crystal's, in the limit of zero pressure. The minimum conductivity is Cahill's estimate of what vibrations alone would carry in the same solid fully disordered, at high temperature, and isn't the crystal's.", "An elastically stable crystal can still have unstable vibrations.", "The values leave out spin–orbit coupling.", "The remaining notes are on the crystal's structure and ground state.", "In a wide-gap oxide of Ti, V, Nb, Ta, Mo or W, the gap in r²SCAN is typically 0 to 15% below the measured edge of absorption, by our tests."], "values": {"bulk_modulus_GPa": 94.1, "shear_modulus_GPa": 45.8, "young_modulus_GPa": 118, "poisson_ratio": 0.29, "elastically_stable": true, "elastic_constants_GPa": {"C11": 131, "C12": 60.3, "C13": 64.8, "C22": 147, "C23": 60.5, "C33": 216, "C44": 64.1, "C55": 49.8, "C66": 31.6, "C15": 0.2, "C25": -16.6, "C35": 14.4, "C46": -15.1}, "density_g_per_cm3": 7.1, "hydrostatic_bulk_modulus_GPa": 92.0, "bulk_modulus_bounds_GPa": [92.0, 96.1], "shear_modulus_bounds_GPa": [42.0, 49.7], "universal_anisotropy_index": 0.96, "bulk_over_shear_modulus": 2.05, "young_moduli_along_x_y_z_GPa": [98.1, 106, 169], "linear_compressibilities_along_x_y_z_per_TPa": [4.72, 4.13, 2.0], "longitudinal_sound_speed_km_per_s": 4.67, "transverse_sound_speed_km_per_s": 2.54, "mean_sound_speed_km_per_s": 2.83, "debye_temperature_K": 365, "minimum_lattice_thermal_conductivity_W_per_m_K": 1.0}, "measured": ["Measured: density 7.14 g/cm³ (X-ray density, X-ray diffraction)."], "structure": {"cell": {"a": 10.077, "b": 5.835, "c": 5.037, "beta": 90.96}, "sites": [["Na", "2e", 0, 0.1829, 0.25], ["In", "2f", 0.5, 0.1859, 0.25], ["W", "4g", 0.2545, 0.3213, 0.7529], ["O", "4g", 0.1405, 0.1298, 0.621], ["O", "4g", 0.1652, 0.4063, 0.059], ["O", "4g", 0.3663, 0.3949, 0.4506], ["O", "4g", 0.3823, 0.1237, 0.8959]], "relaxed_in": "r²SCAN", "starting_structure": "a measured one from the Crystallography Open Database"}, "ground_state": {"method": "r²SCAN", "program": "dft", "energy_above_hull_meV_per_atom": 0, "magnetic_order": "none"}, "run_times": {"this_property": ["r²SCAN relaxation in a fixed cell for the elastic constants, 9 runs (24 atoms, 64 k-points): from 16 s (4 steps) to 34 s (7 steps) on 16 vCPUs (AMD EPYC), summing to 3.9 min."]}}